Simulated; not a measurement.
{"formula": "Ti2Nb2GaC3", "space_group": "P6_3/mmc", "property": "orbital make-up of the electronic states", "method": {"name": "r²SCAN, with Löwdin's projections of the states", "program": "our DFT code", "known_error": "In our tests on 61 crystals, our DFT code and VASP agreed within 0.05 eV on a centre and 1 point on a share nine times in ten, but another choice of orbitals often changes a share by 10 to 60% of itself, and typically moves a centre by 0.1 eV, or by 0.3 for an early metal's d and 0.7 for a metal's p."}, "notes": ["Our DFT code projects the states on free atoms' orbitals, made orthogonal by Löwdin's method, and our own script averages over energy, so counts and shares are approximate.", "A shell's centre is the mean energy of the middle 80% of its filled states, over all its element's atoms, and its marks are the means around their 10% and 90% points. Its count includes its share of the bonds, so a formally empty shell has one too.", "Energies are from the Fermi level, and states are counted down to −17 eV. A shell may have gaps between its marks, so its centre is a mean and needn't be a level. Weight in a distant band can pull a mark far out, and the centre too.", "Densities of states are of both spins, and are converged to about 5%, except beside narrow peaks and in dips. Those at the Fermi level are averaged over about 0.1 eV, so beside a steep edge they take in its tail.", "The rest of the states lies in shells that aren't named, such as most elements' outer s, or in no orbital, as between the atoms. Most metals' empty p shells aren't projected on, so their neighbours' counts and shares take in part of that weight."], "structure": {"cell": {"a": 3.123, "c": 23.55}, "sites": [["Ti", "4e", 0, 0, 0.1592], ["Nb", "4f", "1/3", "2/3", 0.0559], ["Ga", "2c", "1/3", "2/3", 0.25], ["C", "2a", 0, 0, 0], ["C", "4f", "1/3", "2/3", 0.6128]], "relaxed_in": "r²SCAN", "starting_structure": "a calculated one, made by putting other elements into a structure from the Materials Project or the Crystallography Open Database and relaxing it with the learned potential PET-OMat"}, "values": {"filled_shells": {"Ti 3d": {"electrons_per_atom": 2.8, "centre_eV": -2.43, "lower_mark_eV": -6.6, "upper_mark_eV": -0.3}, "Nb 4d": {"electrons_per_atom": 3.9, "centre_eV": null, "lower_mark_eV": null, "upper_mark_eV": -1.0}, "Ga 4s": {"electrons_per_atom": 1.2, "centre_eV": -5.9, "lower_mark_eV": -8.4, "upper_mark_eV": -2.9}, "Ga 4p": {"electrons_per_atom": 2.3, "centre_eV": -2.41, "lower_mark_eV": -6.8, "upper_mark_eV": -0.8}, "C 2p": {"electrons_per_atom": 3.3, "centre_eV": -4.02, "lower_mark_eV": -5.7, "upper_mark_eV": -2.1}}, "states_at_the_fermi_level_per_eV_per_atom": 0.58, "mean_states_per_eV_per_atom_in_ranges_from_the_fermi_level": {"−1.5 to 0 eV": 0.4, "−0.3 to 0 eV": 0.6, "0 to 0.3 eV": 0.38, "0 to 1.5 eV": 0.39}, "shares_at_the_fermi_level_percent": {"Ti 3d": 52, "Nb 4d": 30, "C 2p": 11, "Ga 4p": 4, "the rest": 3}, "states_at_the_fermi_level_per_eV_per_atom_of_its_element": {"Ti 3d": 1.2, "Nb 4d": 0.69, "Ga 4s": 0.012, "Ga 4p": 0.21, "C 2p": 0.16}}, "ground_state": {"method": "r²SCAN", "program": "our DFT code", "energy_above_hull_meV_per_atom": 35, "magnetic_order": "none"}, "notes_on_the_results": {"notes": ["Part of Nb 4d lies far down, among the s bands, which pull its lower mark down to −10.1 eV, and can pull its centre too, which comes out at −4.36 eV, so neither is given as a value.", "Within 1.5 eV of the Fermi level the density of states, per eV and atom and averaged over about 0.1 eV, is highest (0.63) at −0.15 eV. It stays above half of that from −0.38 to +0.18 eV. Within 1.5 eV of the Fermi level it is lowest (0.14) at +0.40 eV."]}, "run_times": {"this_property": ["Our DFT code, r²SCAN single point with density of states (16 atoms, 507 k-points, 1,728-point k-mesh for the density of states): 20 s on 16 vCPUs (AMD EPYC)."]}}